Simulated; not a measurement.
{"formula": "Y3Zr2N4", "space_group": "P-3m1", "property": "surface energy and work function", "of": {"face": "(0 0 0 1)", "termination": "Y, with N at 1.41 Å and Zr at 2.65 Å beneath it as cut"}, "method": {"name": "r²SCAN+rVV10 on a slab", "program": "dft", "known_error": "In our r²SCAN tests on four faces of Fe and Ni, work functions were 0.25 to 1.0 eV too low, and Fe's mean surface energy matched measurement; other magnets' are untested."}, "notes": ["The slab was started in the crystal's magnetic order, and no other was tried at the face.", "The surface stress is rough: in our test on one face of a metal, it went from 0.8 to 1.9 N/m with the mesh and the thickness.", "Layers, chains or molecules can stay where the learned potential left them, with forces under the limit, so the outer atoms' moves are unsure.", "The cut breaks no bond between nearest neighbours.", "The slab is bare and stoichiometric. A learned potential (PET-OMat) chose its cut and starting positions, from which r²SCAN+rVV10 relaxed it. A reconstruction may have been missed, and no other thickness was tried."], "caution": "The crystal's structure or ground state is in some doubt; see the notes after the results.", "values": {"surface_energy_J_per_m2": 1.32, "cleavage_energy_meV_per_A2": 164.2, "work_function_eV": 3.62, "tensile_surface_stress_averaged_over_directions_N_per_m": 0.4, "outer_atoms_move_out_from_slab_middle_A": {"Y": -0.02}}, "structure": {"cell": {"a": 3.352, "c": 13.969}, "sites": [["Y", "1a", 0, 0, 0], ["Y", "2d", "1/3", "2/3", 0.386], ["Zr", "2d", "1/3", "2/3", 0.8037], ["N", "2c", 0, 0, 0.2848], ["N", "2d", "1/3", "2/3", 0.1033]], "relaxed_in": "r²SCAN+rVV10", "starting_structure": "a calculated one from the Alexandria database", "slab": {"atoms": 9, "thickness_A": 14.0, "surface_cell": {"a": 3.35, "b": 3.35, "gamma": 120.0}}}, "ground_state": {"method": "r²SCAN+rVV10", "program": "dft", "energy_above_hull_meV_per_atom": 44, "magnetic_order": "antiferromagnetic"}, "notes_on_the_results": {"notes": ["The remaining notes are on the crystal's structure and ground state.", "Only some starts reach its moments, and DFT often gives such a metal moments that the real one lacks, so this one's may not be real."]}, "run_times": {"this_property": ["The learned potential PET-OMat, first guess at the structure, which DFT may not use (9 atoms): 9 s on 4 vCPUs (AMD EPYC).", "The learned potential PET-OMat, screening and relaxations of candidate slabs (at most 96 atoms, 15 faces): 2.8 min on 16 vCPUs (AMD EPYC).", "r²SCAN+rVV10 relaxation in a fixed cell (9 atoms, 121 k-points, spin-polarised, cell with vacuum, 3 steps): 23 s on 16 vCPUs (Intel Xeon).", "r²SCAN+rVV10 single point, 2 runs (9 atoms, spin-polarised): 28 s (1,445 k-points) and 31 s (289 k-points, cell with vacuum) on 16 vCPUs (Intel Xeon).", "Together these used 68 vCPU-minutes."]}}